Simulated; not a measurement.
{"formula": "Y3Ni3Ga", "space_group": "Cmcm", "property": "plasma frequency and Fermi velocity", "method": {"name": "r²SCAN", "program": "The DFT code and BoltzTraP2 26.3.1", "known_error": "In our tests on 28 metals, its plasma frequencies missed the measured ones by 13% in the median and were mostly too high, most of all in the magnets Fe and FeSn, at 1.7 and 2.6 times the measured."}, "notes": ["BoltzTraP2 interpolated the bands from 2564 irreducible k-points. The sums over the Fermi surface are at 300 K, without spin–orbit coupling. The plasma frequency is Drude's, unscreened. All electrons are taken to have one mean free path λ, which isn't calculated. Correlations that make electrons heavier are left out."], "structure": {"cell": {"a": 4.097, "b": 9.845, "c": 13.116}, "sites": [["Y", "4c", 0, 0.0026, 0.25], ["Y", "8f", 0, 0.2866, 0.1035], ["Ni", "4c", 0, 0.7023, 0.25], ["Ni", "8f", 0, 0.4238, 0.5888], ["Ga", "4a", 0, 0, 0]], "relaxed_in": "r²SCAN", "starting_structure": "a calculated one from the Alexandria database"}, "values": {"plasma_frequency_eV": 2.97, "rms_fermi_velocity_1e5_m_per_s": 2.95, "resistivity_times_mean_free_path_1e-16_ohm_m2": 18.4, "lowest_plasma_frequency_eV": 2.5, "highest_plasma_frequency_eV": 3.73, "resistivity_times_mean_free_path_along_best_axis_1e-16_ohm_m2": 13.4, "resistivity_times_mean_free_path_along_worst_axis_1e-16_ohm_m2": 23.6}, "ground_state": {"method": "r²SCAN", "program": "dft", "energy_above_hull_meV_per_atom": 10, "magnetic_order": "none"}, "notes_on_the_results": {"notes": ["The plasma frequency is 3.73 eV along a, 2.52 along c and 2.50 along b, with a root mean square of 2.97. On their own k-mesh, these sums have 0.73 states per eV and atom at the Fermi level.", "The resistivity times λ is 13.4 × 10⁻¹⁶ Ω m² along a, 21.9 along c and 23.6 along b, with a harmonic mean of 18.4."]}, "run_times": {"this_property": ["r²SCAN single point with band energies, 12 runs (14 atoms, 160 k-points): from 14 s (bands at 60 k-points) to 79 s (bands at 484 k-points) on 16 vCPUs, summing to 7.9 min.", "BoltzTraP2, band interpolation and Boltzmann transport, 5 runs (14 atoms, 12 bands): from 3 s (60 irreducible k-points) to 38 s (2,564 irreducible k-points) on 4 vCPUs, summing to 55 s.", "Together these used 2.2 vCPU-hours."]}}